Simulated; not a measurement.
{"material": "ErPt₃ on AlGaN₂(0001)", "family": "contacts to nitride semiconductors", "design": {"semiconductor": "AlGaN2", "face": "(0001)", "contact": "ErPt3"}, "name": "ErPt₃ on AlGaN₂(0001)", "semiconductor": "AlGaN2", "semiconductor_face": "(0001)", "contact": "ErPt3", "contact_structure": "relaxed from COD 1524324", "contact_space_group": "Pm-3m", "spin": "none, so any magnetic order is left out", "terminating_element": null, "segregated_element": null, "method": "Periodic cells of alternating semiconductor and contact, each with two interfaces and its own orientation of the contact, which takes the strain. The learned potential PET-MAD chose each cell's endings and arrangement. Our DFT code then relaxed all but the semiconductor's middle in r²SCAN (PAW, 480 eV). A barrier joins r²SCAN's Fermi level to the bulk's HSE06 band edges through the electrostatic potential in that middle, with spin–orbit coupling in the valence edge. It is the named face's, and the interface energy is the mean of that face's and the opposite one's. The interface energy is against the bulk semiconductor and the strained contact, whose strain energy is the learned potential's, at the chemical potentials given, which are in the middle of any range that is left free, and against the pure element for any added atoms. That with no reservoir has each cell at the potentials that favour it least, of those that the two crystals allow with the difference between the two mixed elements held as given. A relaxation has settled once its forces are under 0.12 eV/Å and the next step promises under 0.03 eV, or once they are under 0.35 eV/Å and two steps have gained under 0.03 eV.", "check_against_measurements": {"summary": "This method failed its comparison with measurements on such contacts. Against published electron barriers of 13 contacts on GaN and AlN, it was 1.16 eV off (root mean square), though studies of n-type and p-type layers differ by more than that among themselves. Within one study, the difference between two contacts was 1.00 eV off, which is worse than the 0.42 eV of predicting none. AlGaN₂, BN, most compounds and interface energies are unchecked. That comparison came before the search was made to favour stoichiometric faces, and a rerun of most of its cases was still worse than predicting none. The calculated gaps of GaN and AlN are 3.15 and 5.61 eV, against a measured 3.43 (Liu et al., MRS Proceedings) and 6.02 (Physical Review B 82, 075208, 2010). So these values are this method's, and aren't known to be a real contact's.", "properties": {}}, "known_limit": "Where our DFT code holds a lanthanide's 4f shell in the core, it uses pslibrary's PAW files with an added f projector. That projector was set by agreement with VASP, so a repeat in VASP isn't wholly independent.", "notes": ["with one cell, the barrier is that of the arrangement found, and another search could give a different one", "across this face the ordered alloy is a stack of pure planes, and each face is tried with only three of its four endings, so which parent compound's layer the contact meets, and a surplus of up to a plane, needn't be a preference", "on this polar face the barrier is rough, as the potential's slope in the semiconductor's middle is followed in a straight line to the face", "the 4f electrons of Er are held in the core, as for a trivalent atom", "every interface is clean and at 0 K; the search lets the outer 3 to 4 Å of each crystal mix, which for a reactive metal can take up most or all of the contact, as that may be only 11 Å thick", "the search is short and can miss the lowest arrangement, and the barriers have no image lowering or band bending", "the k-mesh is shifted to leave out the zone's centre, so states at a band's very edge aren't sampled; a negative barrier means that the Fermi level lies in the band, and its size is rough", "VASP supplied the band edges' small steps from the k-mesh to the true extrema, and the spin–orbit shift", "the learned potential was given Y in place of Er", "the two mixed elements' chemical potentials differ as the energies of formation of AlN and GaN do, or as nearly as the contact allows", "in choosing the cells, any more or less N than a stoichiometric face has was priced at whichever end of the semiconductor's range of chemical potentials favours it least", "AlGaN₂ is an ordered crystal, which stands for the alloy with equal parts", "the search could add or remove outer atoms, so the element that meets the contact needn't be the one that usually ends this face"], "electron_barrier_eV": 1.92, "hole_barrier_eV": 2.27, "hse06_band_gap_eV": 4.18, "interface_energy_J_per_m2": 1.25, "interface_energy_with_no_reservoir_J_per_m2": 2.1, "values_are": "means over the cells", "cells_without_a_result": 0, "barrier_standard_error_eV": 0.27, "barrier_standard_error_is": "from the 0.27 eV by which such a contact's cells usually scatter", "chemical_potentials_against_the_elements_eV": {"Al": -2.6, "Ga": -0.65, "N": -0.65, "Er": -2.31, "Pt": -0.77}, "cells": [{"contact_face": "(110)", "contact_strains_percent": [3.1, -5.3], "area_angstrom2": 68.5, "formula": "Al32Er15Ga43N71Pt39", "electron_barrier_eV": 1.92, "hole_barrier_eV": 2.27, "interface_energy_J_per_m2": 1.25, "rough_electron_barrier_at_the_opposite_face_eV": 2.19, "k_mesh": [6, 2, 1], "largest_force_eV_per_angstrom": 0.078, "relaxation_settled": true, "thickest_mixed_layer_angstrom": 0.6, "contact_atoms": 54, "contact_atoms_over_3.6_angstrom_from_the_semiconductors": 35, "structure_from_the_learned_potential": {"lattice_angstrom": [[0.0, 5.448, 0.0], [-12.582, 0.0, 0.0], [-2.819, 3.082, 38.031]], "species": ["Pt", "Er", "Pt", "Er", "Pt", "Er", "Pt", "Pt", "Pt", "Pt", "Pt", "Pt", "Er", "Er", "Er", "Pt", "Pt", "Ga", "Pt", "N", "N", "N", "N", "N", "N", "N", "Ga", "Ga", "Ga", "Ga", "Ga", "Ga", "Ga", "Ga", "N", "N", "N", "N", "N", "N", "N", "N", "Al", "Al", "Al", "Al", "Al", "Al", "Al", "Al", "N", "N", "N", "N", "N", "N", "N", "N", "Ga", "Ga", "Ga", "Ga", "Ga", "Ga", "Ga", "Ga", "N", "N", "N", "N", "N", "N", "N", "N", "Al", "Al", "Al", "Al", "Al", "Al", "Al", "Al", "N", "N", "N", "N", "N", "N", "N", "N", "Ga", "Ga", "Ga", "Ga", "Ga", "Ga", "Ga", "Ga", "N", "N", "N", "N", "N", "N", "N", "N", "Al", "Al", "Al", "Al", "Al", "Al", "Al", "Al", "N", "N", "N", "N", "N", "N", "N", "N", "Ga", "Ga", "Ga", "Ga", "Ga", "Ga", "Ga", "Ga", "Al", "Al", "N", "N", "N", "N", "Al", "N", "N", "Al", "Al", "Al", "N", "N", "Al", "Al", "N", "N", "N", "Ga", "Ga", "N", "N", "Ga", "Ga", "Ga", "Ga", "Ga", "N", "N", "Ga", "N", "Ga", "Er", "Ga", "Pt", "Er", "Pt", "Er", "Pt", "Pt", "Pt", "Pt", "Pt", "Pt", "Pt", "Pt", "Er", "Er", "Pt", "Pt", "Er", "Pt", "Pt", "Pt", "Pt", "Pt", "Pt", "Er", "Er", "Er", "Pt", "Pt", "Pt", "Pt", "Pt", "Pt", "Pt", "Pt", "Pt"], "cartesian_positions_angstrom": [[-8.918, 0.078, -15.822], [-8.904, 2.802, -15.752], [-0.638, 0.076, -15.733], [-4.714, 2.799, -15.633], [-4.708, 0.076, -15.664], [-0.618, 2.8, -15.697], [-11.032, 4.196, -14.463], [-11.026, 1.405, -14.465], [-6.881, 4.222, -14.281], [-6.881, 1.39, -14.285], [-2.631, 1.422, -14.154], [-2.646, 4.167, -14.149], [-9.061, 0.076, -12.819], [-0.461, 0.065, -12.668], [-4.822, 0.099, -12.47], [-4.281, 2.815, -12.428], [-11.568, 2.796, -12.37], [-6.947, 2.819, -12.306], [-1.656, 2.736, -11.748], [-7.787, 2.722, -10.564], [-9.398, 0.003, -10.57], [-6.235, 5.429, -10.545], [-3.223, 5.419, -10.552], [-0.027, 0.004, -10.448], [-4.743, 2.708, -10.37], [-11.032, 2.745, -10.403], [-9.413, 1.82, -9.92], [-1.632, 4.523, -9.903], [-3.12, 1.775, -9.89], [-0.093, 1.838, -9.878], [-7.816, 4.559, -9.875], [-10.998, 4.601, -9.872], [-6.281, 1.736, -9.772], [-4.722, 4.516, -9.724], [-9.422, 1.827, -7.942], [-1.589, 4.52, -7.924], [-7.856, 4.536, -7.909], [-3.13, 1.811, -7.902], [-0.024, 1.834, -7.905], [-10.998, 4.558, -7.905], [-6.294, 1.801, -7.843], [-4.722, 4.53, -7.808], [-0.004, 0.001, -7.36], [-11.007, 2.736, -7.357], [-9.431, 0.01, -7.338], [-3.136, 5.445, -7.307], [-1.578, 2.726, -7.307], [-7.871, 2.728, -7.312], [-4.709, 2.705, -7.288], [-6.302, 5.435, -7.273], [-9.436, 0.006, -5.441], [-11.01, 2.724, -5.454], [-6.298, 5.443, -5.398], [-7.87, 2.727, -5.425], [-3.139, 5.45, -5.422], [-4.715, 2.714, -5.408], [-0.004, 0.002, -5.455], [-1.574, 2.728, -5.421], [-11.012, 4.541, -4.775], [-12.578, 1.815, -4.769], [-7.875, 4.54, -4.75], [-9.444, 1.818, -4.762], [-4.714, 4.538, -4.754], [-6.297, 1.817, -4.751], [-1.565, 4.544, -4.757], [-3.139, 1.814, -4.748], [-11.009, 4.54, -2.798], [-12.582, 1.816, -2.798], [-7.864, 4.54, -2.798], [-9.436, 1.816, -2.798], [-4.718, 4.54, -2.798], [-6.291, 1.816, -2.798], [-1.573, 4.54, -2.798], [-3.145, 1.816, -2.798], [-9.436, 0.0, -2.226], [-11.009, 2.724, -2.226], [-6.291, 5.448, -2.226], [-7.864, 2.724, -2.226], [-3.145, 5.448, -2.226], [-4.718, 2.724, -2.226], [0.0, 0.0, -2.226], [-1.573, 2.724, -2.226], [-9.436, 0.0, -0.334], [-11.009, 2.724, -0.334], [-6.291, 5.448, -0.334], [-7.864, 2.724, -0.334], [-3.145, 5.448, -0.334], [-4.718, 2.724, -0.334], [0.0, 0.0, -0.334], [-1.573, 2.724, -0.334], [-11.009, 4.54, 0.334], [-12.582, 1.816, 0.334], [-7.864, 4.54, 0.334], [-9.436, 1.816, 0.334], [-4.718, 4.54, 0.334], [-6.291, 1.816, 0.334], [-1.573, 4.54, 0.334], [-3.145, 1.816, 0.334], [-11.009, 4.54, 2.3], [-12.582, 1.816, 2.3], [-7.864, 4.54, 2.3], [-9.436, 1.816, 2.3], [-4.718, 4.54, 2.3], [-6.291, 1.816, 2.3], [-1.573, 4.54, 2.3], [-3.145, 1.816, 2.3], [-9.436, 0.0, 2.872], [-11.009, 2.724, 2.872], [-6.291, 5.448, 2.872], [-7.864, 2.724, 2.872], [-3.145, 5.448, 2.872], [-4.718, 2.724, 2.872], [0.0, 0.0, 2.872], [-1.573, 2.724, 2.872], [-9.431, 0.012, 4.778], [-11.0, 2.719, 4.771], [-6.299, 5.455, 4.778], [-7.87, 2.727, 4.776], [-3.148, 5.45, 4.77], [-4.724, 2.718, 4.766], [0.006, 0.002, 4.778], [-1.576, 2.712, 4.76], [-10.993, 4.534, 5.412], [-12.578, 1.829, 5.42], [-7.868, 4.538, 5.436], [-9.432, 1.824, 5.457], [-4.725, 4.533, 5.407], [-6.299, 1.827, 5.438], [-1.574, 4.526, 5.392], [-3.152, 1.821, 5.425], [-4.727, 2.732, 7.99], [-11.014, 2.744, 8.006], [-4.72, 4.526, 7.365], [-1.57, 4.5, 7.351], [-10.986, 4.532, 7.378], [-7.867, 4.54, 7.41], [-7.853, 2.749, 8.041], [-3.155, 1.815, 7.406], [-12.578, 1.832, 7.402], [-3.137, 5.423, 7.876], [-1.583, 2.702, 7.975], [-12.578, 5.434, 7.837], [-6.3, 1.836, 7.421], [-9.432, 1.838, 7.461], [-6.283, 5.452, 7.914], [-9.434, 5.453, 7.97], [-3.092, 5.379, 9.736], [-12.594, 5.408, 9.679], [-1.603, 2.651, 9.973], [-3.233, 1.664, 10.546], [-12.584, 1.68, 10.53], [-6.253, 5.444, 9.771], [-9.448, 5.47, 9.87], [-9.443, 1.832, 10.591], [-6.271, 1.715, 10.628], [-1.521, 4.525, 10.421], [-7.818, 4.68, 10.593], [-4.688, 4.597, 10.526], [-7.846, 2.78, 10.03], [-4.74, 2.734, 9.939], [-11.066, 4.648, 10.558], [-11.043, 2.763, 9.983], [-2.037, 5.862, 12.994], [-11.617, 3.021, 13.446], [-9.645, 6.06, 12.991], [-7.095, 5.793, 12.862], [-3.47, 3.197, 13.437], [-4.436, 5.942, 12.702], [-7.729, 3.068, 13.404], [-12.193, 5.738, 12.714], [-1.245, 1.815, 14.872], [-1.235, 4.446, 14.883], [-5.552, 4.501, 14.826], [-5.548, 1.815, 14.836], [-9.664, 4.543, 14.98], [-9.656, 1.886, 15.139], [-3.382, 3.151, 16.304], [-7.536, 5.889, 16.393], [-3.397, 5.872, 16.259], [-7.53, 3.176, 16.396], [-11.769, 3.168, 16.4], [-11.783, 5.883, 16.368], [-1.3, 4.522, 17.826], [-5.443, 4.524, 17.83], [-9.642, 4.525, 17.878], [-1.302, 1.792, 17.818], [-5.445, 1.796, 17.826], [-9.642, 1.78, 17.926], [-3.387, 3.159, 19.334], [-7.539, 3.16, 19.361], [-11.76, 3.158, 19.329], [-3.38, 5.886, 19.289], [-7.534, 5.884, 19.374], [-11.75, 5.882, 19.319], [-1.294, 1.784, 20.75], [-5.474, 1.794, 20.817], [-9.621, 1.791, 20.83], [-1.295, 4.53, 20.751], [-5.476, 4.523, 20.819], [-9.623, 4.527, 20.819]]}, "structure_relaxed_in_r2scan": {"lattice_angstrom": [[0.0, 5.448, 0.0], [-12.582, 0.0, 0.0], [-2.917, 3.069, 37.775]], "species": ["Pt", "Er", "Pt", "Er", "Pt", "Er", "Pt", "Pt", "Pt", "Pt", "Pt", "Pt", "Er", "Er", "Er", "Pt", "Pt", "Ga", "Pt", "N", "N", "N", "N", "N", "N", "N", "Ga", "Ga", "Ga", "Ga", "Ga", "Ga", "Ga", "Ga", "N", "N", "N", "N", "N", "N", "N", "N", "Al", "Al", "Al", "Al", "Al", "Al", "Al", "Al", "N", "N", "N", "N", "N", "N", "N", "N", "Ga", "Ga", "Ga", "Ga", "Ga", "Ga", "Ga", "Ga", "N", "N", "N", "N", "N", "N", "N", "N", "Al", "Al", "Al", "Al", "Al", "Al", "Al", "Al", "N", "N", "N", "N", "N", "N", "N", "N", "Ga", "Ga", "Ga", "Ga", "Ga", "Ga", "Ga", "Ga", "N", "N", "N", "N", "N", "N", "N", "N", "Al", "Al", "Al", "Al", "Al", "Al", "Al", "Al", "N", "N", "N", "N", "N", "N", "N", "N", "Ga", "Ga", "Ga", "Ga", "Ga", "Ga", "Ga", "Ga", "Al", "Al", "N", "N", "N", "N", "Al", "N", "N", "Al", "Al", "Al", "N", "N", "Al", "Al", "N", "N", "N", "Ga", "Ga", "N", "N", "Ga", "Ga", "Ga", "Ga", "Ga", "N", "N", "Ga", "N", "Ga", "Er", "Ga", "Pt", "Er", "Pt", "Er", "Pt", "Pt", "Pt", "Pt", "Pt", "Pt", "Pt", "Pt", "Er", "Er", "Pt", "Pt", "Er", "Pt", "Pt", "Pt", "Pt", "Pt", "Pt", "Er", "Er", "Er", "Pt", "Pt", "Pt", "Pt", "Pt", "Pt", "Pt", "Pt", "Pt"], "cartesian_positions_angstrom": [[-8.826, 0.084, -15.708], [-8.787, 2.808, -15.681], [-0.495, 0.074, -15.663], [-4.614, 2.807, -15.604], [-4.604, 0.086, -15.59], [-0.519, 2.801, -15.612], [-10.906, 4.192, -14.375], [-10.897, 1.436, -14.368], [-6.758, 4.223, -14.21], [-6.761, 1.396, -14.219], [-2.545, 1.431, -14.11], [-2.56, 4.165, -14.097], [-8.951, 0.076, -12.794], [-0.389, 0.083, -12.691], [-4.74, 0.1, -12.427], [-4.282, 2.814, -12.464], [-11.605, 2.823, -12.322], [-7.058, 2.811, -12.311], [-1.692, 2.741, -11.731], [-7.806, 2.723, -10.537], [-9.402, 0.002, -10.572], [-6.224, 5.428, -10.523], [-3.252, 5.422, -10.501], [-0.034, 0.013, -10.455], [-4.755, 2.704, -10.378], [-11.061, 2.737, -10.372], [-9.432, 1.816, -9.922], [-1.642, 4.522, -9.929], [-3.137, 1.782, -9.884], [-0.126, 1.842, -9.885], [-7.818, 4.564, -9.874], [-11.007, 4.606, -9.879], [-6.285, 1.738, -9.779], [-4.738, 4.5, -9.709], [-9.437, 1.826, -7.935], [-1.598, 4.521, -7.927], [-7.866, 4.539, -7.9], [-3.147, 1.812, -7.888], [-0.044, 1.831, -7.902], [-11.01, 4.561, -7.901], [-6.306, 1.802, -7.836], [-4.735, 4.526, -7.789], [-0.02, 0.0, -7.364], [-11.025, 2.734, -7.366], [-9.443, 0.01, -7.338], [-3.142, 5.443, -7.313], [-1.592, 2.729, -7.311], [-7.881, 2.728, -7.315], [-4.72, 2.702, -7.283], [-6.312, 5.436, -7.272], [-9.442, 0.006, -5.435], [-11.016, 2.724, -5.452], [-6.304, 5.443, -5.391], [-7.877, 2.726, -5.42], [-3.144, 5.448, -5.416], [-4.722, 2.712, -5.398], [-0.01, 0.0, -5.449], [-1.58, 2.728, -5.416], [-11.018, 4.54, -4.781], [-12.584, 1.814, -4.775], [-7.881, 4.54, -4.755], [-9.451, 1.818, -4.767], [-4.718, 4.537, -4.76], [-6.304, 1.816, -4.754], [-1.571, 4.542, -4.762], [-3.144, 1.812, -4.753], [-11.009, 4.54, -2.798], [-12.582, 1.816, -2.798], [-7.864, 4.54, -2.798], [-9.436, 1.816, -2.798], [-4.718, 4.54, -2.798], [-6.291, 1.816, -2.798], [-1.573, 4.54, -2.798], [-3.145, 1.816, -2.798], [-9.436, 0.0, -2.226], [-11.009, 2.724, -2.226], [-6.291, 5.448, -2.226], [-7.864, 2.724, -2.226], [-3.145, 5.448, -2.226], [-4.718, 2.724, -2.226], [0.0, 0.0, -2.226], [-1.573, 2.724, -2.226], [-9.436, 0.0, -0.334], [-11.009, 2.724, -0.334], [-6.291, 5.448, -0.334], [-7.864, 2.724, -0.334], [-3.145, 5.448, -0.334], [-4.718, 2.724, -0.334], [0.0, 0.0, -0.334], [-1.573, 2.724, -0.334], [-11.009, 4.54, 0.334], [-12.582, 1.816, 0.334], [-7.864, 4.54, 0.334], [-9.436, 1.816, 0.334], [-4.718, 4.54, 0.334], [-6.291, 1.816, 0.334], [-1.573, 4.54, 0.334], [-3.145, 1.816, 0.334], [-11.009, 4.54, 2.3], [-12.582, 1.816, 2.3], [-7.864, 4.54, 2.3], [-9.436, 1.816, 2.3], [-4.718, 4.54, 2.3], [-6.291, 1.816, 2.3], [-1.573, 4.54, 2.3], [-3.145, 1.816, 2.3], [-9.436, 0.0, 2.872], [-11.009, 2.724, 2.872], [-6.291, 5.448, 2.872], [-7.864, 2.724, 2.872], [-3.145, 5.448, 2.872], [-4.718, 2.724, 2.872], [0.0, 0.0, 2.872], [-1.573, 2.724, 2.872], [-9.436, 0.013, 4.77], [-11.006, 2.722, 4.766], [-6.3, 5.454, 4.771], [-7.873, 2.727, 4.769], [-3.149, 5.449, 4.768], [-4.726, 2.717, 4.759], [0.001, 0.002, 4.772], [-1.578, 2.713, 4.757], [-10.998, 4.536, 5.425], [-12.581, 1.827, 5.43], [-7.874, 4.539, 5.439], [-9.437, 1.824, 5.463], [-4.729, 4.53, 5.413], [-6.302, 1.827, 5.442], [-1.575, 4.524, 5.409], [-3.155, 1.823, 5.431], [-4.739, 2.727, 8.012], [-11.025, 2.745, 8.023], [-4.731, 4.522, 7.36], [-1.577, 4.501, 7.362], [-10.998, 4.537, 7.378], [-7.879, 4.545, 7.398], [-7.866, 2.752, 8.043], [-3.164, 1.82, 7.4], [-12.588, 1.83, 7.397], [-3.153, 5.428, 7.885], [-1.588, 2.694, 8.004], [-12.584, 5.439, 7.877], [-6.308, 1.837, 7.409], [-9.443, 1.838, 7.445], [-6.294, 5.452, 7.923], [-9.443, 5.457, 7.994], [-3.122, 5.393, 9.733], [-12.607, 5.422, 9.718], [-1.607, 2.647, 9.982], [-3.235, 1.671, 10.598], [-12.578, 1.688, 10.614], [-6.256, 5.446, 9.77], [-9.453, 5.474, 9.88], [-9.455, 1.863, 10.617], [-6.314, 1.72, 10.651], [-1.558, 4.522, 10.399], [-7.821, 4.674, 10.62], [-4.701, 4.589, 10.539], [-7.853, 2.786, 9.988], [-4.754, 2.723, 9.955], [-11.07, 4.644, 10.596], [-11.06, 2.77, 9.96], [-1.949, 5.81, 12.948], [-11.621, 3.03, 13.468], [-9.536, 6.15, 12.889], [-7.036, 5.808, 12.865], [-3.403, 3.169, 13.472], [-4.336, 5.902, 12.71], [-7.68, 3.089, 13.434], [-12.076, 5.743, 12.818], [-1.203, 1.775, 14.851], [-1.193, 4.44, 14.885], [-5.504, 4.502, 14.794], [-5.514, 1.796, 14.788], [-9.665, 4.564, 14.852], [-9.643, 1.874, 15.069], [-3.356, 3.125, 16.242], [-7.534, 5.883, 16.328], [-3.372, 5.855, 16.249], [-7.532, 3.174, 16.317], [-11.738, 3.153, 16.351], [-11.744, 5.87, 16.351], [-1.28, 4.507, 17.752], [-5.444, 4.51, 17.715], [-9.628, 4.508, 17.773], [-1.278, 1.779, 17.745], [-5.441, 1.783, 17.716], [-9.627, 1.777, 17.85], [-3.387, 3.151, 19.193], [-7.527, 3.152, 19.241], [-11.741, 3.15, 19.221], [-3.381, 5.876, 19.194], [-7.52, 5.874, 19.234], [-11.739, 5.872, 19.22], [-1.294, 1.786, 20.612], [-5.463, 1.794, 20.668], [-9.616, 1.793, 20.702], [-1.293, 4.513, 20.616], [-5.462, 4.512, 20.666], [-9.615, 4.517, 20.671]]}}], "notes_on_the_results": {"notes": ["the search could add or remove atoms at the chemical potentials given, as if from a reservoir, and the interface energy includes what that gained; had the two crystals been their only source, with pure elements left over or the alloy's proportions shifted, the same cells would give 2.10 J/m², or less if those elements reacted in turn"]}, "run_times": ["structure search with the learned potential PET-MAD, 2 runs (71 to 200 atoms): 429 to 1,513 s each on 16 vCPUs (AMD EPYC).", "r²SCAN relaxation in our DFT code (200 atoms): 685 s on 16 vCPUs (Intel Xeon).", "r²SCAN single point in our DFT code (200 atoms): 1,699 s on 16 vCPUs (Intel Xeon)."]}